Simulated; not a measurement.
{"series": "Wet etching of Si(OH)₃–SiH₃, with 6 further water molecules", "what_changes": "the etchant", "about": "These values are gathered from the members' own records, and the series may have further members that aren't given here. A pair of members is compared in the methods that have both. The methods disagree on it if two put it in opposite orders, each by more than any stated margin, and it's otherwise too close to tell if one is within that margin. Signs are counted likewise. A percentage is null where the mean size is within the margin. Agreement between methods doesn't show that they're right.", "quantities": [{"quantity": "the free-energy barrier at 25 °C, in kJ/mol, as the largest rise from the separate reactants, their complex or an intermediate", "methods_and_checks": ["Each cluster is a free molecule, whose name gives the bond that breaks after a dash, or as atoms 1 and 2 of its SMILES, and one step's rate isn't a film's etch rate. The functionals' values are def2-TZVPD single points by PySCF 2.15.1, in SMD water unless another continuum is named, on B3LYP-D4's structures, which a learned potential proposed, and with B3LYP-D4's vibrations. Any CCSD(T) is Psi4 1.11's DLPNO, with MP2's correction to the basis limit and ωB97M-V's solvation. The separate reactants are the cluster alone, and the etchant with its waters, each at 1 mol/L but for water, which is pure. Every method's barrier is along the path whose top is the lowest found by ωB97M-V, though it may start from a minimum beside that path, and every method's highest free energy is on that same path, which needn't be the lowest by the other methods. These calculations missed their check against measurements. ωB97M-V's barriers are 13 kJ/mol (17%) off on average for molecules in water, and order 49 of 53 clearly different pairs rightly, but its differences are about as far off as the measured ones are large. Against films' etch rates it's 27 kJ/mol (30%) off for Si, Ge and their compounds, and 44 (54%) too low for metals' oxides. It orders only 24 of 35 clear pairs of films rightly, and wrongly makes nitride faster than silica in dilute HF, and Ge slower than Si in H₂O₂.", {"for": ["OH⁻"], "about": "Water's own path also runs in such a bath, so a barrier above water's doesn't mean that this etchant slows the step."}, {"for": ["H₂O₂, as an oxidant", "HO₂⁻, as an oxidant"], "about": "In our oxidations by peroxides, ωB97M-V is on average 14 kJ/mol (about 12% of the barrier) above CCSD(T) at 100 highest saddles whose O–O is over 1.7 Å, by up to 49, but on average level with it at 292 shorter ones. So a barrier with a long O–O is probably too high, and its choice between two mechanisms with unlike O–O lengths is unreliable."}, {"for": ["H₂O₂, as an oxidant", "HO₂⁻, as an oxidant"], "about": "The products' complex is the lowest oxidised form that was found, which may lie further steps beyond the last saddle."}], "members": [{"member": "water", "note": "Associative.", "ωB97M-V": 90.9, "PBE0-D3(BJ)": 83.8, "r²SCAN-D4": 82.0, "LC-ωPBE-D3(BJ)": 100.8, "ωB97M-V in C-PCM": 95.0}, {"member": "OH⁻", "note": "Associative.", "ωB97M-V": 55.3, "PBE0-D3(BJ)": 60.4, "r²SCAN-D4": 57.2, "LC-ωPBE-D3(BJ)": 57.8, "ωB97M-V in C-PCM": 52.8}, {"member": "HF", "note": "Associative.", "ωB97M-V": 71.1, "PBE0-D3(BJ)": 74.5, "r²SCAN-D4": 68.4, "LC-ωPBE-D3(BJ)": 93.1, "ωB97M-V in C-PCM": 78.1}, {"member": "F⁻", "note": "Associative.", "ωB97M-V": 58.4, "PBE0-D3(BJ)": 58.9, "r²SCAN-D4": 57.6, "LC-ωPBE-D3(BJ)": 81.7, "ωB97M-V in C-PCM": 43.3}, {"member": "HF₂⁻", "note": "Associative.", "ωB97M-V": 63.4, "PBE0-D3(BJ)": 61.7, "r²SCAN-D4": 58.7, "LC-ωPBE-D3(BJ)": 80.6, "ωB97M-V in C-PCM": 65.2}, {"member": "H₂O₂, as an oxidant", "note": "Oxidation in several steps.", "ωB97M-V": 94.5, "PBE0-D3(BJ)": 80.5, "r²SCAN-D4": 54.6, "LC-ωPBE-D3(BJ)": 115.2, "ωB97M-V in C-PCM": 99.1}, {"member": "HO₂⁻, as an oxidant", "note": "Oxidation in several steps.", "ωB97M-V": 42.6, "PBE0-D3(BJ)": 41.7, "r²SCAN-D4": 33.6, "LC-ωPBE-D3(BJ)": 70.2, "ωB97M-V in C-PCM": 42.0}], "agreement": {"margin": 4.0, "all methods": {"on_each_member's_sign": {"agree": 7, "disagree": 0}, "on_each_pair's_order": {"agree": 11, "disagree": 5, "too_close_to_tell": 5}}, "PBE0-D3(BJ) against ωB97M-V": {"on_each_member's_sign": {"agree": 7, "disagree": 0}, "on_each_pair's_order": {"agree": 17, "disagree": 0, "too_close_to_tell": 4}, "mean_difference": -2.1, "mean_absolute_difference_as_percent_of_the_mean_size": 6.9, "mean_absolute_difference_in_changes_between_members_as_percent_of_their_mean_size": 33.6}, "r²SCAN-D4 against ωB97M-V": {"on_each_member's_sign": {"agree": 7, "disagree": 0}, "on_each_pair's_order": {"agree": 13, "disagree": 2, "too_close_to_tell": 6}, "mean_difference": -9.16, "mean_absolute_difference_as_percent_of_the_mean_size": 14.3, "mean_absolute_difference_in_changes_between_members_as_percent_of_their_mean_size": 61.8}, "LC-ωPBE-D3(BJ) against ωB97M-V": {"on_each_member's_sign": {"agree": 7, "disagree": 0}, "on_each_pair's_order": {"agree": 17, "disagree": 1, "too_close_to_tell": 3}, "mean_difference": 17.6, "mean_absolute_difference_as_percent_of_the_mean_size": 25.9, "mean_absolute_difference_in_changes_between_members_as_percent_of_their_mean_size": 44.6}, "ωB97M-V in C-PCM against ωB97M-V": {"on_each_member's_sign": {"agree": 7, "disagree": 0}, "on_each_pair's_order": {"agree": 18, "disagree": 0, "too_close_to_tell": 3}, "mean_difference": -0.1, "mean_absolute_difference_as_percent_of_the_mean_size": 7.5, "mean_absolute_difference_in_changes_between_members_as_percent_of_their_mean_size": 35.6}}}, {"quantity": "the path's highest free energy above the separate reactants at 25 °C, in kJ/mol", "methods_and_checks": ["Each cluster is a free molecule, whose name gives the bond that breaks after a dash, or as atoms 1 and 2 of its SMILES, and one step's rate isn't a film's etch rate. The functionals' values are def2-TZVPD single points by PySCF 2.15.1, in SMD water unless another continuum is named, on B3LYP-D4's structures, which a learned potential proposed, and with B3LYP-D4's vibrations. Any CCSD(T) is Psi4 1.11's DLPNO, with MP2's correction to the basis limit and ωB97M-V's solvation. The separate reactants are the cluster alone, and the etchant with its waters, each at 1 mol/L but for water, which is pure. Every method's barrier is along the path whose top is the lowest found by ωB97M-V, though it may start from a minimum beside that path, and every method's highest free energy is on that same path, which needn't be the lowest by the other methods. These calculations missed their check against measurements. ωB97M-V's barriers are 13 kJ/mol (17%) off on average for molecules in water, and order 49 of 53 clearly different pairs rightly, but its differences are about as far off as the measured ones are large. Against films' etch rates it's 27 kJ/mol (30%) off for Si, Ge and their compounds, and 44 (54%) too low for metals' oxides. It orders only 24 of 35 clear pairs of films rightly, and wrongly makes nitride faster than silica in dilute HF, and Ge slower than Si in H₂O₂.", {"for": ["OH⁻"], "about": "Water's own path also runs in such a bath, so a barrier above water's doesn't mean that this etchant slows the step."}, {"for": ["H₂O₂, as an oxidant", "HO₂⁻, as an oxidant"], "about": "In our oxidations by peroxides, ωB97M-V is on average 14 kJ/mol (about 12% of the barrier) above CCSD(T) at 100 highest saddles whose O–O is over 1.7 Å, by up to 49, but on average level with it at 292 shorter ones. So a barrier with a long O–O is probably too high, and its choice between two mechanisms with unlike O–O lengths is unreliable."}, {"for": ["H₂O₂, as an oxidant", "HO₂⁻, as an oxidant"], "about": "The products' complex is the lowest oxidised form that was found, which may lie further steps beyond the last saddle."}], "members": [{"member": "water", "ωB97M-V": 90.9, "PBE0-D3(BJ)": 83.8, "r²SCAN-D4": 82.0, "LC-ωPBE-D3(BJ)": 100.8, "ωB97M-V in C-PCM": 95.0}, {"member": "OH⁻", "ωB97M-V": 39.8, "PBE0-D3(BJ)": 40.7, "r²SCAN-D4": 34.6, "LC-ωPBE-D3(BJ)": 48.2, "ωB97M-V in C-PCM": 31.4}, {"member": "HF", "ωB97M-V": 71.1, "PBE0-D3(BJ)": 74.5, "r²SCAN-D4": 68.4, "LC-ωPBE-D3(BJ)": 93.1, "ωB97M-V in C-PCM": 78.1}, {"member": "F⁻", "ωB97M-V": 58.4, "PBE0-D3(BJ)": 58.9, "r²SCAN-D4": 57.6, "LC-ωPBE-D3(BJ)": 81.7, "ωB97M-V in C-PCM": 43.3}, {"member": "HF₂⁻", "ωB97M-V": 63.4, "PBE0-D3(BJ)": 61.7, "r²SCAN-D4": 58.7, "LC-ωPBE-D3(BJ)": 80.6, "ωB97M-V in C-PCM": 65.2}, {"member": "H₂O₂, as an oxidant", "ωB97M-V": 94.5, "PBE0-D3(BJ)": 80.5, "r²SCAN-D4": 54.6, "LC-ωPBE-D3(BJ)": 115.2, "ωB97M-V in C-PCM": 99.1}, {"member": "HO₂⁻, as an oxidant", "ωB97M-V": 42.6, "PBE0-D3(BJ)": 34.1, "r²SCAN-D4": 25.4, "LC-ωPBE-D3(BJ)": 70.2, "ωB97M-V in C-PCM": 30.6}], "agreement": {"margin": 4.0, "all methods": {"on_each_member's_sign": {"agree": 7, "disagree": 0}, "on_each_pair's_order": {"agree": 15, "disagree": 4, "too_close_to_tell": 2}}, "PBE0-D3(BJ) against ωB97M-V": {"on_each_member's_sign": {"agree": 7, "disagree": 0}, "on_each_pair's_order": {"agree": 18, "disagree": 0, "too_close_to_tell": 3}, "mean_difference": -3.79, "mean_absolute_difference_as_percent_of_the_mean_size": 7.8, "mean_absolute_difference_in_changes_between_members_as_percent_of_their_mean_size": 28.7}, "r²SCAN-D4 against ωB97M-V": {"on_each_member's_sign": {"agree": 7, "disagree": 0}, "on_each_pair's_order": {"agree": 15, "disagree": 2, "too_close_to_tell": 4}, "mean_difference": -11.3, "mean_absolute_difference_as_percent_of_the_mean_size": 17.2, "mean_absolute_difference_in_changes_between_members_as_percent_of_their_mean_size": 55.0}, "LC-ωPBE-D3(BJ) against ωB97M-V": {"on_each_member's_sign": {"agree": 7, "disagree": 0}, "on_each_pair's_order": {"agree": 18, "disagree": 0, "too_close_to_tell": 3}, "mean_difference": 18.4, "mean_absolute_difference_as_percent_of_the_mean_size": 28.0, "mean_absolute_difference_in_changes_between_members_as_percent_of_their_mean_size": 32.6}, "ωB97M-V in C-PCM against ωB97M-V": {"on_each_member's_sign": {"agree": 7, "disagree": 0}, "on_each_pair's_order": {"agree": 19, "disagree": 0, "too_close_to_tell": 2}, "mean_difference": -2.57, "mean_absolute_difference_as_percent_of_the_mean_size": 11.5, "mean_absolute_difference_in_changes_between_members_as_percent_of_their_mean_size": 41.0}}}, {"quantity": "the free energy of the whole reaction with the neutral reagent, between separate molecules with no explicit water at 25 °C, in kJ/mol", "methods_and_checks": ["Each cluster is a free molecule, whose name gives the bond that breaks after a dash, or as atoms 1 and 2 of its SMILES, and one step's rate isn't a film's etch rate. The functionals' values are def2-TZVPD single points by PySCF 2.15.1, in SMD water unless another continuum is named, on B3LYP-D4's structures, which a learned potential proposed, and with B3LYP-D4's vibrations. Any CCSD(T) is Psi4 1.11's DLPNO, with MP2's correction to the basis limit and ωB97M-V's solvation. The separate reactants are the cluster alone, and the etchant with its waters, each at 1 mol/L but for water, which is pure.", "Against eight measured equilibria, ωB97M-V's net reactions are 28 kJ/mol (109%) too favourable for the four in which HF replaces a borate's OH, and 6 (47%) off on average for the rest.", {"for": ["HF"], "about": "Against the NBS tables (Wagman et al., J. Phys. Chem. Ref. Data 11, Suppl. 2, 1982), ωB97M-V in SMD hydrates a lone HF 14 kJ/mol (43%) too weakly, and a water 4 kJ/mol (16%) too strongly, which by itself makes the side with HF too high."}], "members": [{"member": "water", "ωB97M-V": -129.6, "PBE0-D3(BJ)": -109.9, "r²SCAN-D4": -124.5, "LC-ωPBE-D3(BJ)": -115.9, "CCSD(T)": -125.7, "ωB97M-V in C-PCM": -133.7}, {"member": "HF", "ωB97M-V": -163.8, "PBE0-D3(BJ)": -142.8, "r²SCAN-D4": -160.7, "LC-ωPBE-D3(BJ)": -148.9, "CCSD(T)": -160.9, "ωB97M-V in C-PCM": -165.5}, {"member": "H₂O₂, as an oxidant", "ωB97M-V": -546.9, "PBE0-D3(BJ)": -521.1, "r²SCAN-D4": -536.5, "LC-ωPBE-D3(BJ)": -535.5, "CCSD(T)": -557.8, "ωB97M-V in C-PCM": -549.1}], "agreement": {"margin": 4.0, "all methods": {"on_each_member's_sign": {"agree": 3, "disagree": 0}, "on_each_pair's_order": {"agree": 3, "disagree": 0}}, "PBE0-D3(BJ) against ωB97M-V": {"on_each_member's_sign": {"agree": 3, "disagree": 0}, "on_each_pair's_order": {"agree": 3, "disagree": 0}, "mean_difference": 22.2, "mean_absolute_difference_as_percent_of_the_mean_size": 7.9, "mean_absolute_difference_in_changes_between_members_as_percent_of_their_mean_size": 1.5}, "r²SCAN-D4 against ωB97M-V": {"on_each_member's_sign": {"agree": 3, "disagree": 0}, "on_each_pair's_order": {"agree": 3, "disagree": 0}, "mean_difference": 6.2, "mean_absolute_difference_as_percent_of_the_mean_size": 2.2, "mean_absolute_difference_in_changes_between_members_as_percent_of_their_mean_size": 1.7}, "LC-ωPBE-D3(BJ) against ωB97M-V": {"on_each_member's_sign": {"agree": 3, "disagree": 0}, "on_each_pair's_order": {"agree": 3, "disagree": 0}, "mean_difference": 13.3, "mean_absolute_difference_as_percent_of_the_mean_size": 4.8, "mean_absolute_difference_in_changes_between_members_as_percent_of_their_mean_size": 0.8}, "CCSD(T) against ωB97M-V": {"on_each_member's_sign": {"agree": 3, "disagree": 0}, "on_each_pair's_order": {"agree": 3, "disagree": 0}, "mean_difference": -1.37, "mean_absolute_difference_as_percent_of_the_mean_size": 2.1, "mean_absolute_difference_in_changes_between_members_as_percent_of_their_mean_size": 3.5}, "ωB97M-V in C-PCM against ωB97M-V": {"on_each_member's_sign": {"agree": 3, "disagree": 0}, "on_each_pair's_order": {"agree": 3, "disagree": 0}, "mean_difference": -2.67, "mean_absolute_difference_as_percent_of_the_mean_size": 1.0, "mean_absolute_difference_in_changes_between_members_as_percent_of_their_mean_size": 0.6}}}]}